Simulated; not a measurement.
{"formula": "Co(IO3)2", "space_group": "P2_1", "property": "band gap and magnetic moments under pressure", "method": {"name": "r²SCAN, from cells of slightly less and more volume with the shape and atoms relaxed, at 0 K", "program": "dft", "known_error": "In our tests of r²SCAN on nine mostly stiff crystals without moments, the gap's dE/d ln V was on average 1.0 eV from the measured one and its dE/dP 7 meV per GPa, though a soft crystal's error per GPa can be many times that, and those tests say nothing of a magnet's slopes."}, "notes": ["The slopes leave out spin–orbit coupling, which can change them.", "The remaining notes are on the crystal's structure and ground state.", "r²SCAN can choose the wrong magnetic order, or give one to a crystal that really has none."], "caution": "Some of these results are doubtful; see the notes after them.", "structure": {"cell": {"a": 5.505, "b": 5.097, "c": 9.442, "beta": 90.24}, "sites": [["Co", "2a", 0.2333, 0, 0.246], ["I", "2a", 0.2613, 0.4339, 0.5677], ["I", "2a", 0.2678, 0.9118, 0.9009], ["O", "2a", 0.0164, 0.7681, 0.376], ["O", "2a", 0.088, 0.7144, 0.7772], ["O", "2a", 0.1489, 0.7866, 0.0678], ["O", "2a", 0.3384, 0.2192, 0.4198], ["O", "2a", 0.4491, 0.2245, 0.1047], ["O", "2a", 0.4663, 0.2817, 0.6964]], "relaxed_in": "r²SCAN", "starting_structure": "a calculated one from the Materials Project"}, "values": {"gap_slope_with_pressure_meV_per_GPa": -24.7, "gap_slope_with_log_volume_eV": 0.68, "least_direct_gap_slope_with_log_volume_eV": 0.53, "log_moment_slope_with_log_volume": 0.0, "hydrostatic_bulk_modulus_GPa": 27.7}, "measured": ["Measured: bulk modulus 29.8 GPa (powder, high-pressure X-ray diffraction)."], "ground_state": {"method": "r²SCAN", "program": "dft", "energy_above_hull_meV_per_atom": 17, "band_gap_eV": 1.61, "band_gap_with_spin_orbit_eV": 1.59, "magnetic_order": "ferromagnetic"}, "notes_on_the_results": {"notes": ["With 2% less and more volume (steps of 0.02 in ln V), and the shape and atoms relaxed, in the same magnetic order, the pressure changes by +0.59 and −0.52 GPa, which is a bulk modulus of 27.7 GPa. Each 1% of volume changes a by 0.06%, b by 1.02% and c by −0.08%, and the angles too.", "The r²SCAN gap changes by −14 meV when squeezed and by +13 meV when stretched, so dE/d ln V is 0.68 eV and dE/dP is −24.7 meV per GPa.", "The least direct gap changes by −11 meV when squeezed and by +11 meV when stretched, so its dE/d ln V is 0.53 eV and its dE/dP is −19.2 meV per GPa.", "The integral of the spin density's size, which is 0.34 μB per atom, changes by −0.01% when squeezed and by 0.00% when stretched, so d ln m/d ln V is 0.00. The net moment doesn't change.", "A slope of under 1 eV in the volume is within the method's error, so even its sign is unsure.", "The remaining notes are on the crystal's structure and ground state.", "Without a U, the gap in r²SCAN of a compound with moments on an open d shell can be several times too narrow."]}, "run_times": {"this_property": ["r²SCAN relaxation in a fixed cell, 7 runs (18 atoms, 150 k-points, spin-polarised): from 59 s (3 steps) to 2.4 min (6 steps) on 16 vCPUs (AMD EPYC), summing to 12 min.", "r²SCAN single point with band energies, 3 runs (18 atoms, 150 k-points, spin-polarised): from 36 s (bands at 29 k-points) to 44 s (bands at 45 k-points) on 16 vCPUs (AMD EPYC), summing to 1.9 min.", "Together these used 3.6 vCPU-hours."]}}